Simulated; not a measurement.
{"formula": "K3(SeO4)F", "space_group": "I4/mcm", "property": "point defect", "of": {"defect": "Sm on K's site", "site": ["K", "8h", 0.1875, 0.6875, 0]}, "method": {"name": "HSE06 supercell at one k-point, with the atoms held where r²SCAN left them after a search in PBEsol, and corrected for its size, with the 4f electrons of Sm held in the core, as many as Sm³⁺ has", "program": "VASP 6.6.1, with our DFT code for the band gap and the permittivities, and pydefect 0.10.1 for the correction", "known_error": "This sort of defect wasn't checked systematically, but donors' levels deeper than 0.1 eV were 0.3 eV from measured ones on average, and anion vacancies' 0.5 eV; any level at which the 4f shell of Sm gains or loses an electron is missing, and so is any charge that needs one."}, "notes": ["Charges from +2 to 0 were calculated, in a supercell of 72 atoms whose images lie 10.3 Å apart. There, at one mean-value k-point, away from Γ, VASP relaxed twelve defect structures with PBEsol, and then, with r²SCAN, the best at each charge that the defect held. A relaxation stops, often at its first step in the second functional, once it is predicted to gain under 4 meV more in the first or 8 meV in the second, and that gain is counted. One that runs out of steps may have up to 50 meV left. The size correction (after Kumagai and Oba) uses a static permittivity of 6.5 to 8.8 by axis. Of two sites it is on the one that is lowest at a charge of +2, by 0.51 eV in PBEsol. Its other charges were started only there, and on another site its levels may differ.", "Only the nearest neighbours are listed, so longer bonds may be left out.", "The remaining notes are on the crystal's structure and ground state.", "The gap in r²SCAN is typically 20 to 30% too narrow, by our tests."], "caution": "Some of these results are doubtful; see the notes after them.", "values": {"host_band_gap_eV": 6.21, "stable_charges": [2, 0], "further_charges_may_be_stable": true, "transition_levels": [{"charges": "+2/0", "above_valence_band_eV": 4.06, "below_conduction_band_eV": 2.15}]}, "structure": {"cell": {"a": 7.282, "c": 11.429}, "sites": [["K", "4a", 0, 0, 0.25], ["K", "8h", 0.1875, 0.6875, 0], ["Se", "4b", 0, 0.5, 0.25], ["O", "16l", 0.1286, 0.6286, 0.3356], ["F", "4c", 0, 0, 0]], "relaxed_in": "r²SCAN", "starting_structure": "a calculated one from the Materials Project"}, "ground_state": {"method": "r²SCAN", "program": "our DFT code", "energy_above_hull_meV_per_atom": 0, "magnetic_order": "none"}, "notes_on_the_results": {"notes": ["VASP then ran HSE06 on three of the defect's structures and on the perfect cell, with the atoms held. Those are the states that were stable in r²SCAN or might become so, and the hybrid hasn't tested any other charge. The valence-band top is the perfect cell's highest level, moved by r²SCAN's step from its k-point to the true top, and the gap of 6.2 eV is HSE06's by our DFT code.", "As the Fermi level rises through the gap, the defect's charge goes from +2 to 0. (+2/0) lies 4.06 eV above the valence-band top and 2.15 eV below the conduction-band bottom. It takes more than one electron at once (negative U), and there the charge +1 lies 0.35 eV higher. No negative state was found to be stable in the gap.", "Counting from the valence-band top, the study from r²SCAN's energies, in the same gap, has (+2/0) at 3.95 eV.", "At a charge of +2, it has 2 F at 2.27 Å and 6 O at 2.41 to 2.54 Å, where K had 2 F at 2.65 Å and 6 O at 2.67 to 3.00 Å, and 6 O atoms have moved 0.7 to 0.8 Å towards the defect's site. At a charge of 0, it has 5 O at 2.02 to 2.68 Å and 2 F at 2.32 to 2.35 Å, where K had 2 F at 2.65 Å and 6 O at 2.67 to 3.00 Å (of which 1 O is now 3.49 Å away), and lies 0.3 Å off the site, and one O atom has moved 1.1 Å towards the defect's site.", "At a charge of 0, HSE06 leaves a force of 0.9 eV/Å, net of any in the perfect cell, on an atom, so that state might gain up to some tenths of an eV by relaxing.", "The 4f electrons of Sm are held in the core, so any band edge, level or trapping that they would bring is left out. No run was made at a negative charge, since the search stops where PBEsol shows no level of the defect's own for more electrons, so such a state isn't ruled out.", "HSE06 often makes so wide a gap too narrow, by a few tenths of an eV or, in the widest, by over 2 eV, so levels may lie further from one edge or both than is given, and one just inside the true gap may be missed."]}, "run_times": {"this_property": ["Our DFT code, r²SCAN single point (18 atoms, 32 k-points): 11 s on 4 vCPUs (Intel Xeon).", "Our DFT code, HSE06 single point (18 atoms, 16 k-points): 21 s on 16 vCPUs (Intel Xeon).", "Our DFT code, r²SCAN single point with band energies (18 atoms, 75 k-points, bands at 4 k-points): 14 s on 4 vCPUs (Intel Xeon).", "Our DFT code, r²SCAN DFPT Γ-point phonons, permittivity and Born charges with their ground state (18 atoms, 32 k-points, further k-points of its own for the field's response): 17 s on 16 vCPUs (AMD EPYC).", "pydefect, finite-size charge corrections, 11 runs: 2 to 3 s each on 4 vCPUs, summing to 28 s.", "Its runs, timed or not, include those on the perfect crystal, and the semilocal search for the defect's structures."]}}